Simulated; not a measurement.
{"formula": "Bi4Se5S", "space_group": "C2/m", "property": "phonon spectrum", "method": {"name": "harmonic phonons by finite displacements in r²SCAN+rVV10", "program": "Our DFT code for the forces and phonopy 4.13 for the interpolation, with our own scripts for the force constants and sums", "known_error": "In our tests of r²SCAN, 11 of 136 crystals with a measured structure had an imaginary mode, and in 7 crystals whose lowest mode was at 20i to 73i cm⁻¹, VASP's lay within 9 cm⁻¹ of it."}, "notes": ["The force constants are from frozen waves at 6 distinct wavevectors, on a superlattice that is at least 8 Å across.", "The LO–TO splitting is from Born charges and ε∞ found by perturbation theory in our DFT code with r²SCAN.", "The optical frequencies at Γ are without the shift of the longitudinal modes.", "The zone's boundary is listed only where a wave doubles the cell.", "The dispersion's lines are in the reciprocal axes of the conventional cell, and run from Γ up to the wave that doubles the primitive cell. A point with * is interpolated, which is least sure for the lowest branches, and can make a real mode imaginary. At ζ = 0 the longitudinal modes have their shift for that direction. On a superlattice under 10 Å across, a low mode with * can be off by half or more, as one was in our test of HfVGe.", "A negative frequency is an imaginary one.", "Wavevectors q are in the reciprocal axes of the conventional cell.", "The vibrations are calculated without spin–orbit coupling, which can shift them with such heavy atoms.", "The remaining notes are on the crystal's structure and ground state.", "Without spin–orbit coupling, the gap in r²SCAN+rVV10 of a compound of Pb, Bi or Po can be far wider than the real one, as it is in PbTe and Bi₂Te₃.", "With spin–orbit coupling a gap in r²SCAN+rVV10 is usually too narrow, so it needn't be nearer the real one than the gap without."], "caution": "Some of these results are doubtful; see the notes after them.", "values": {"has_imaginary_modes": true, "most_imaginary_frequency_cm-1": -47, "most_imaginary_at": "Γ", "highest_frequency_cm-1": 220, "optical_frequencies_at_gamma_cm-1": [-47, -27, -23, 36, 43, 48, 48, 52, 63, 68, 78, 78, 79, 100, 117, 119, 124, 127, 136, 141, 154, 163, 173, 177, 188, 188, 205], "highest_longitudinal_frequency_at_gamma_cm-1": 215, "frequencies_at_zone_boundary_cm-1": {"q = (0, 0, 1/2)": [-44, 19, 24, 32, 33, 36, 44, 47, 54, 62, 67, 74, 77, 91, 91, 104, 120, 121, 125, 129, 134, 140, 153, 160, 162, 169, 176, 187, 190, 220], "q = (1, 0, 1/2)": [-44, 22, 25, 37, 40, 41, 47, 50, 55, 56, 75, 76, 77, 78, 91, 102, 118, 120, 123, 127, 138, 139, 155, 159, 163, 179, 180, 192, 194, 218], "q = (1, 0, 0)": [-44, -24, -21, 23, 24, 27, 29, 48, 52, 52, 52, 58, 62, 77, 78, 82, 101, 114, 118, 123, 135, 140, 141, 157, 176, 178, 180, 194, 201, 206], "q = (1/2, 1/2, 0)": [-39, 27, 34, 38, 41, 41, 47, 60, 60, 63, 71, 79, 80, 82, 86, 94, 99, 116, 121, 121, 124, 130, 131, 151, 164, 172, 177, 184, 187, 203], "q = (1/2, 1/2, 1/2)": [-39, 33, 40, 44, 44, 52, 56, 57, 64, 74, 74, 79, 82, 93, 93, 103, 112, 124, 124, 127, 131, 131, 148, 149, 158, 164, 168, 183, 183, 194]}, "dispersion_cm-1": {"(ζ, 0, 0)": {"ζ = 0": [-45, -27, -23, 0, 0, 0, 36, 43, 48, 48, 54, 63, 68, 78, 78, 79, 117, 119, 124, 127, 135, 141, 146, 163, 164, 177, 183, 188, 202, 206], "ζ = 1/2*": [-44, -25, -22, 11, 15, 28, 32, 38, 50, 50, 53, 63, 66, 78, 78, 81, 113, 116, 119, 124, 137, 138, 143, 157, 174, 178, 180, 192, 202, 206], "ζ = 1": [-44, -24, -21, 23, 24, 27, 29, 48, 52, 52, 52, 58, 62, 77, 78, 82, 101, 114, 118, 123, 135, 140, 141, 157, 176, 178, 180, 194, 201, 206]}, "(0, ζ, 0)": {"ζ = 0": [-47, -23, 0, 0, 0, 34, 36, 43, 48, 52, 63, 68, 76, 78, 78, 100, 117, 119, 124, 127, 136, 141, 154, 162, 163, 173, 188, 188, 188, 205], "ζ = 1/2*": [-39, 27, 35, 37, 39, 44, 46, 56, 62, 63, 74, 77, 81, 82, 86, 96, 110, 111, 116, 122, 123, 130, 133, 146, 164, 174, 176, 182, 189, 203], "ζ = 1": [-44, -24, -21, 23, 24, 27, 29, 48, 52, 52, 52, 58, 62, 77, 78, 82, 101, 114, 118, 123, 135, 140, 141, 157, 176, 178, 180, 194, 201, 206]}, "(0, 0, ζ)": {"ζ = 0": [-44, -27, 0, 0, 0, 36, 40, 43, 48, 48, 63, 68, 78, 78, 79, 100, 117, 119, 124, 127, 133, 141, 143, 163, 163, 175, 177, 188, 189, 215], "ζ = 1/4*": [-45, 10, 13, 23, 30, 37, 45, 46, 50, 60, 68, 74, 76, 81, 89, 101, 110, 119, 124, 126, 134, 140, 148, 162, 166, 173, 176, 187, 190, 217], "ζ = 1/2": [-44, 19, 24, 32, 33, 36, 44, 47, 54, 62, 67, 74, 77, 91, 91, 104, 120, 121, 125, 129, 134, 140, 153, 160, 162, 169, 176, 187, 190, 220]}}, "density_of_states": {"bin_width_cm-1": 20, "percent_of_modes": [1, 9, 16, 10, 10, 13, 12, 6, 9, 8, 2], "percent_imaginary": 3.5}, "mean_frequency_cm-1": null, "zero_point_energy_meV_per_atom": null, "vibrational_entropy_J_per_K_mol_atoms": null, "isochoric_heat_capacity_J_per_K_mol_atoms": null}, "structure": {"cell": {"a": 18.18, "b": 4.14, "c": 8.152, "beta": 104.35}, "sites": [["Bi", "4i", 0.1759, 0, 0.591], ["Bi", "4i", 0.485, 0, 0.2377], ["Se", "2a", 0, 0, 0], ["Se", "4i", 0.3333, 0, 0.6702], ["Se", "4i", 0.3331, 0, 0.156], ["S", "2c", 0, 0, 0.5]], "relaxed_in": "r²SCAN+rVV10", "starting_structure": "a calculated one from the Alexandria database"}, "ground_state": {"method": "r²SCAN+rVV10", "program": "our DFT code", "energy_above_hull_meV_per_atom": 87, "magnetic_order": "none"}, "notes_on_the_results": {"notes": ["There are imaginary modes at 6 of the 6 wavevectors that were calculated. The lowest calculated mode is 47i cm⁻¹ at Γ. It has 86% of its kinetic energy on Se and 10% on Bi, and moves the atoms mostly along a. Se moves furthest. So the crystal would distort at 0 K, unless zero-point motion prevents it. Heat can make such a structure stable, which harmonic phonons can't show.", "The sums over the modes don't count as values, since they need every mode to be real. With every imaginary mode, which is 3.5% of all, taken as a real one of the same size, the sums over the zone give a mean frequency of 103 cm⁻¹, a zero-point energy of 19.1 meV per atom, and at 298 K an entropy of 46.6 and a heat capacity of 24.3 J/(K·mol of atoms)."]}, "run_times": {"this_property": ["Our DFT code, r²SCAN+rVV10 single point, 90 runs: from 16 s (10 atoms, 192 k-points) to 83 s (20 atoms, 96 k-points) on 16 vCPUs (AMD EPYC), summing to 79 min.", "Our DFT code, r²SCAN DFPT permittivity and Born charges with their ground state (10 atoms, 135 k-points, 600-point k-mesh for the density and further k-points of its own for the field's response): 3.2 min on 16 vCPUs (AMD EPYC).", "phonopy, phonon spectrum and thermal properties from given force constants (10 atoms): 3 s on 4 vCPUs (AMD EPYC).", "phonopy, phonon density of states from given force constants (10 atoms): 3 s on 4 vCPUs (AMD EPYC).", "phonopy, phonon dispersion from given force constants (10 atoms): 2 s on 4 vCPUs (AMD EPYC).", "Together these used 22 vCPU-hours."]}}